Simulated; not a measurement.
{"material": "amorphous SiO₂/largely crystalline HfO₂ with an oxide layer of 50% Eu and 50% Rb", "family": "dipole layers between amorphous silica and largely crystalline hafnia", "design": {"dopant": "Eu", "codopant": "Rb", "share": 50}, "added_cations_1e14_per_cm2": {"Eu": 3.63, "Rb": 3.63}, "method": "Learned potentials made this structure. NEP89 quenched the two films, and PET-MAD relaxed them, and then, with every mass set to 25 u, melted the middle of the stack at 5000 K, held it at 3200 K for 4.5 ps, cooled it to 1400 K in 9 ps and then to 100 K, and relaxed it. r²SCAN in VASP at 420 eV (PAW, Γ point, dipole correction) then relaxed it for up to 12 steps, towards 0.12 eV/Å. Atoms tagged 0 stayed where the potentials put them, and those tagged 2 moved as one body. A threshold shift is the vacuum step of a blank, which is the same stack with a layer of HfO₂, less this stack's. The learned potential is poor for open 4f shells, so it melted Y in place of Eu, and only the DFT relaxation tells the two apart. There Eu is trivalent, with its 4f electrons held in the core, so their levels are left out of the gap. Our DFT code has no PAW file of Eu, Gd or Yb with 4f in the core, so VASP calculated these cells. The undoped ones are our DFT code's.", "check_against_measurements": "This method missed its check: for six elements, differences between mean shifts were 0.32 V off, where 0.25 was allowed and predicting no change gives 0.44. That supports a large change's direction, and not its size. The other quantities are unchecked. No measured shift was compared for Eu. No measured shift was compared for Rb.", "limits": "There is no silicon channel, gate metal or fixed charge, and the layer was put at the interface by hand. The potentials have no explicit long-range electrostatics. PET-MAD's energies favour large dipoles more than r²SCAN's do, so it probably exaggerates differences between layers. The slab's free faces can set its gap. The melt's height is fixed by an assumed volume for each oxide, which the added thickness mostly repeats.", "note": "This is one small glass. Its step scatters from glass to glass by 0.6 to 1.2 V, depending on the layer, so only the mean of many is a prediction. A state's shares are of its weight inside VASP's PAW spheres, and another division would give other shares.", "zero_of_the_shifts": "The blank only adds HfO₂ to HfO₂, which should shift nothing, yet its vacuum step lies 0.26 ± 0.05 V from that of the stack with no layer, for an unknown cause. So the zero of these shifts is unsure by about that much, and those from the blank were mostly more negative than the measured ones.", "threshold_shift_of_all_cells_V": {"mean": -1.35, "standard_error": 0.097, "cells": 124, "mean_from_the_stack_with_no_layer": -1.085}, "r2SCAN": {"vacuum_step_hafnia_less_silica_eV": -0.436, "slab_gap_eV": 4.079, "highest_filled_state_shares": {"Si": 0.0, "O": 0.88, "Hf": 0.04, "Rb": 0.0, "Eu": 0.08}, "lowest_empty_state_shares": {"Si": 0.33, "O": 0.55, "Hf": 0.05, "Rb": 0.02, "Eu": 0.06}, "threshold_shift_V": -1.647, "largest_force_left_eV_per_angstrom": 0.074, "dopants": {"Eu": {"effective_coordination_number": 4.84, "oxygen_bond_angstrom": 2.271, "share_of_its_oxygens_on_Si": 0.28, "share_of_its_oxygens_on_Hf": 0.72}, "Rb": {"effective_coordination_number": 6.75, "oxygen_bond_angstrom": 2.954, "share_of_its_oxygens_on_Si": 0.54, "share_of_its_oxygens_on_Hf": 0.5}}, "Si_O_Si_bridges": 45, "oxygens_on_one_Si": 6, "O_O_bonds": 0}, "structure_from_the_learned_potentials": {"cell_angstrom": [10.5, 10.5, 29.0], "elements": "Si Si Si O O Si O Si O O O O O Si O Si O Si O O O Si O O Si O O O O O Si Si Si O Si Si O Si O O O O Si O Si O O O O O Si Si O O O Si Si O O O Si O O Si O O O O O O O O Hf O O O Hf O O O O O O O O O O O Hf Hf O O O O Hf O Hf Hf Hf Hf Hf O O O O Hf O Hf O Hf Hf O O O O Hf O O Hf O Hf Hf Hf O O Hf Hf O Hf Hf O O O O Hf O O O O O O O O O O O Rb Eu O O Rb Rb Eu O Eu O Eu O O Rb", "tags": "1000001001111010101000100000111111001100000110100011111111101111011010001222122122122221111112211121212112121222112111222112211122122121112212211111111111111111", "positions_angstrom": [[3.948, 5.515, 11.756], [4.351, 6.326, 8.648], [2.448, 8.462, 7.799], [2.838, 4.144, 5.959], [7.627, 9.33, 5.101], [5.653, 1.527, 7.548], [4.931, 0.913, 8.815], [7.677, 0.293, 5.795], [6.146, 0.677, 6.229], [2.608, 4.533, 12.027], [6.957, 5.548, 14.205], [3.903, 6.235, 10.246], [4.614, 0.151, 14.824], [7.079, 5.138, 5.901], [7.771, 10.104, 10.969], [1.261, 4.443, 6.209], [1.271, 3.552, 10.093], [0.442, 7.311, 6.15], [5.053, 9.951, 10.746], [1.574, 8.473, 6.415], [0.241, 3.421, 5.407], [9.214, 2.897, 5.724], [9.359, 4.356, 9.824], [8.537, 1.519, 5.065], [8.112, 7.9, 5.731], [5.745, 7.101, 8.489], [7.882, 7.853, 7.352], [10.353, 6.924, 7.6], [1.108, 7.252, 15.126], [2.56, 0.18, 10.389], [0.099, 7.576, 9.071], [9.265, 10.147, 10.314], [8.497, 5.316, 10.848], [0.475, 6.2, 9.886], [7.291, 6.694, 8.341], [4.309, 4.074, 6.637], [6.231, 1.884, 11.034], [6.342, 0.273, 11.396], [3.362, 9.729, 8.147], [4.557, 2.524, 6.95], [8.149, 4.062, 5.34], [8.451, 0.153, 7.213], [8.473, 1.536, 8.082], [9.516, 8.644, 9.663], [3.938, 10.411, 9.571], [7.405, 5.312, 7.493], [1.453, 8.432, 9.074], [3.285, 7.091, 7.713], [7.002, 2.208, 8.151], [9.685, 7.836, 5.297], [5.51, 1.241, 14.091], [8.232, 5.369, 13.273], [7.814, 6.372, 9.811], [9.542, 5.118, 14.164], [6.427, 2.196, 15.017], [1.58, 0.328, 11.7], [5.041, 2.84, 11.622], [9.214, 1.009, 9.423], [1.554, 1.934, 12.08], [4.376, 4.826, 8.072], [2.275, 3.14, 11.257], [8.811, 6.422, 12.062], [5.222, 4.458, 11.664], [0.386, 4.626, 9.319], [0.984, 4.418, 7.828], [3.708, 2.615, 10.696], [4.676, 2.258, 13.09], [9.368, 2.627, 7.322], [6.419, 0.282, 13.027], [7.318, 6.586, 5.167], [1.026, 5.926, 5.571], [5.529, 4.662, 5.712], [1.47, 10.053, 19.826], [3.887, 6.405, 22.113], [6.374, 1.159, 23.872], [3.887, 9.905, 22.114], [6.488, 3.019, 19.77], [6.417, 6.406, 21.915], [1.17, 6.401, 21.936], [5.183, 4.645, 20.256], [6.374, 4.657, 23.869], [3.575, 1.152, 23.933], [5.759, 1.133, 20.101], [8.814, 8.153, 23.935], [1.129, 4.652, 23.892], [6.374, 8.162, 23.865], [9.144, 2.898, 22.121], [7.72, 4.884, 19.82], [9.562, 1.166, 18.26], [4.148, 7.986, 17.941], [7.763, 7.936, 19.657], [0.006, 4.692, 20.314], [4.315, 4.863, 16.258], [6.416, 9.912, 21.911], [2.426, 6.403, 23.516], [2.88, 9.124, 18.876], [1.284, 6.241, 19.737], [9.222, 4.423, 18.618], [10.262, 1.15, 22.415], [1.24, 2.745, 16.491], [7.667, 9.904, 23.5], [0.377, 8.11, 20.169], [1.171, 9.904, 21.935], [7.955, 4.261, 12.001], [2.584, 4.631, 20.033], [2.426, 2.901, 23.515], [5.438, 6.344, 18.156], [10.259, 4.65, 22.418], [0.338, 10.064, 18.145], [7.667, 6.403, 23.502], [2.426, 9.903, 23.516], [9.143, 9.901, 22.119], [3.71, 8.065, 16.007], [2.622, 1.193, 19.941], [6.419, 2.902, 21.913], [1.623, 2.866, 19.868], [8.214, 2.584, 18.878], [0.245, 3.011, 18.359], [7.667, 2.9, 23.502], [3.574, 8.153, 23.932], [5.005, 4.655, 22.396], [3.984, 4.686, 18.335], [6.454, 6.462, 19.858], [1.171, 2.897, 21.933], [3.89, 2.904, 22.117], [10.146, 6.083, 15.858], [6.528, 9.718, 19.651], [2.759, 6.419, 18.297], [5.004, 8.156, 22.394], [5.006, 1.155, 22.395], [5.655, 9.31, 17.954], [1.13, 8.154, 23.893], [8.813, 4.65, 23.933], [10.428, 6.147, 18.152], [10.26, 8.153, 22.418], [10.498, 1.188, 20.236], [9.007, 7.628, 16.297], [9.937, 1.748, 16.395], [1.13, 1.154, 23.892], [8.816, 1.149, 23.934], [2.684, 3.141, 17.948], [9.144, 6.402, 22.123], [3.573, 4.654, 23.93], [8.503, 4.758, 16.811], [5.65, 3.425, 18.021], [0.009, 10.395, 11.336], [9.081, 1.952, 13.66], [2.641, 9.813, 14.986], [1.259, 4.575, 15.738], [8.156, 10.283, 18.583], [4.344, 1.086, 17.491], [0.913, 7.375, 12.404], [9.41, 8.341, 18.256], [2.007, 9.916, 12.922], [2.959, 6.086, 15.093], [5.198, 8.118, 20.288], [6.433, 4.203, 15.959], [2.133, 1.22, 15.714], [3.847, 6.471, 13.023], [6.571, 8.391, 15.044]]}, "structure_after_r2SCAN": {"cell_angstrom": [10.5, 10.5, 29.0], "elements": "Si Si Si O O Si O Si O O O O O Si O Si O Si O O O Si O O Si O O O O O Si Si Si O Si Si O Si O O O O Si O Si O O O O O Si Si O O O Si Si O O O Si O O Si O O O O O O O O Hf O O O Hf O O O O O O O O O O O Hf Hf O O O O Hf O Hf Hf Hf Hf Hf O O O O Hf O Hf O Hf Hf O O O O Hf O O Hf O Hf Hf Hf O O Hf Hf O Hf Hf O O O O Hf O O O O O O O O O O O Rb Eu O O Rb Rb Eu O Eu O Eu O O Rb", "tags": "1000001001111010101000100000111111001100000110100011111111101111011010001222122122122221111112211121212112121222112111222112211122122121112212211111111111111111", "positions_angstrom": [[4.094, 5.446, 11.692], [4.351, 6.326, 8.648], [2.448, 8.462, 7.799], [2.838, 4.144, 5.959], [7.627, 9.33, 5.101], [5.653, 1.527, 7.548], [4.927, 0.897, 8.796], [7.677, 0.293, 5.795], [6.146, 0.677, 6.229], [2.756, 4.48, 12.045], [7.32, 5.527, 14.223], [3.921, 6.204, 10.226], [4.939, -0.033, 14.719], [7.079, 5.138, 5.901], [7.78, 10.001, 10.774], [1.261, 4.443, 6.209], [1.349, 3.564, 10.122], [0.442, 7.311, 6.15], [5.068, 9.916, 10.716], [1.574, 8.473, 6.415], [0.241, 3.421, 5.407], [9.214, 2.897, 5.724], [9.394, 4.332, 9.751], [8.537, 1.519, 5.065], [8.112, 7.9, 5.731], [5.745, 7.101, 8.489], [7.882, 7.853, 7.352], [10.353, 6.924, 7.6], [1.588, 7.123, 15.13], [2.565, 0.143, 10.39], [0.132, 7.542, 9.078], [9.314, 10.124, 10.266], [8.574, 5.298, 10.803], [0.513, 6.171, 9.887], [7.291, 6.694, 8.341], [4.309, 4.074, 6.637], [6.305, 1.811, 10.92], [6.415, 0.205, 11.292], [3.362, 9.729, 8.147], [4.557, 2.524, 6.95], [8.149, 4.062, 5.34], [8.451, 0.153, 7.213], [8.473, 1.536, 8.082], [9.562, 8.626, 9.623], [3.943, 10.399, 9.572], [7.405, 5.312, 7.493], [1.487, 8.394, 9.088], [3.285, 7.091, 7.713], [7.002, 2.208, 8.151], [9.685, 7.836, 5.297], [5.778, 1.119, 14.013], [8.537, 5.335, 13.225], [7.834, 6.35, 9.802], [9.922, 5.052, 13.995], [6.77, 2.018, 14.916], [1.604, 0.282, 11.714], [5.149, 2.752, 11.578], [9.268, 1.006, 9.393], [1.588, 1.902, 12.085], [4.376, 4.826, 8.072], [2.348, 3.099, 11.278], [8.995, 6.401, 11.989], [5.339, 4.371, 11.529], [0.437, 4.6, 9.328], [0.984, 4.418, 7.828], [3.762, 2.513, 10.728], [4.901, 2.188, 13.08], [9.368, 2.627, 7.322], [6.642, 0.214, 12.894], [7.318, 6.586, 5.167], [1.026, 5.926, 5.571], [5.529, 4.662, 5.712], [2.137, 9.841, 19.69], [4.616, 6.174, 21.967], [7.104, 0.928, 23.726], [4.616, 9.673, 21.968], [7.142, 2.789, 19.649], [7.146, 6.174, 21.769], [1.899, 6.17, 21.79], [5.857, 4.436, 20.141], [7.103, 4.425, 23.723], [4.304, 0.92, 23.787], [6.432, 0.904, 19.98], [9.543, 7.922, 23.789], [1.858, 4.42, 23.746], [7.104, 7.93, 23.719], [9.873, 2.667, 21.975], [8.365, 4.666, 19.663], [10.195, 0.948, 18.151], [4.807, 7.766, 17.851], [8.392, 7.72, 19.531], [0.674, 4.452, 20.172], [4.823, 4.633, 16.214], [7.145, 9.681, 21.765], [3.155, 6.171, 23.37], [3.539, 8.931, 18.735], [1.933, 6.008, 19.618], [9.872, 4.192, 18.509], [10.991, 0.919, 22.269], [1.797, 2.581, 16.38], [8.396, 9.672, 23.354], [1.075, 7.882, 20.035], [1.9, 9.672, 21.789], [8.119, 4.236, 11.986], [3.231, 4.399, 19.935], [3.155, 2.669, 23.369], [6.085, 6.091, 18.018], [10.988, 4.418, 22.272], [1.008, 9.881, 18.001], [8.396, 6.172, 23.356], [3.155, 9.671, 23.37], [9.873, 9.67, 21.973], [4.28, 7.857, 15.956], [3.272, 0.98, 19.787], [7.148, 2.67, 21.767], [2.26, 2.638, 19.731], [8.852, 2.367, 18.76], [0.857, 2.769, 18.245], [8.396, 2.668, 23.356], [4.303, 7.921, 23.786], [5.734, 4.423, 22.25], [4.592, 4.463, 18.278], [7.107, 6.232, 19.724], [1.9, 2.665, 21.787], [4.619, 2.672, 21.971], [10.622, 5.857, 15.744], [7.178, 9.494, 19.514], [3.414, 6.218, 18.237], [5.734, 7.925, 22.248], [5.736, 0.923, 22.249], [6.305, 9.096, 17.819], [1.859, 7.922, 23.747], [9.542, 4.418, 23.787], [11.074, 5.902, 18.012], [10.989, 7.921, 22.272], [11.17, 0.964, 20.104], [9.484, 7.384, 16.166], [10.499, 1.559, 16.289], [1.86, 0.923, 23.746], [9.546, 0.918, 23.788], [3.258, 2.974, 17.823], [9.873, 6.171, 21.977], [4.302, 4.423, 23.784], [9.159, 4.515, 16.698], [6.217, 3.168, 17.953], [0.027, 10.375, 11.331], [9.462, 1.883, 13.707], [2.945, 9.548, 14.965], [1.713, 4.373, 15.553], [8.795, 10.081, 18.472], [4.911, 0.86, 17.376], [1.148, 7.264, 12.4], [10.058, 8.12, 18.124], [2.046, 9.871, 12.931], [3.46, 5.904, 15.039], [5.859, 7.879, 20.138], [6.946, 4.028, 15.926], [2.657, 1.056, 15.642], [4.135, 6.429, 12.93], [7.057, 8.353, 14.969]]}, "run_times": ["melt and quench of 2 cells with the learned potential PET-MAD, 64 runs (160 atoms): 1,997 to 6,272 s each on 4 vCPUs (AMD EPYC, Intel Xeon).", "r²SCAN relaxation in VASP, 124 runs (160 atoms): 859 to 5,820 s each on 16 vCPUs (AMD EPYC, Intel Xeon).", "HSE06 single point in VASP, 4 runs (160 atoms): 1,174 to 1,704 s each on 16 vCPUs (AMD EPYC).", "r²SCAN relaxation in VASP, with no result as it passed its time limit: 24,004 s on 16 vCPUs (AMD EPYC)."]}